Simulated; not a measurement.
{"formula": "C10H8F6N8O", "space_group": "Cc", "property": "orbital make-up of the electronic states", "method": {"name": "r²SCAN+rVV10, with Löwdin's projections of the states", "program": "our DFT code", "known_error": "In our tests on 61 crystals, our DFT code and VASP agreed within 0.05 eV on a centre and 1 point on a share nine times in ten, but another choice of orbitals often changes a share by 10 to 60% of itself, and typically moves a centre by 0.1 eV, or by 0.3 for an early metal's d and 0.7 for a metal's p."}, "notes": ["Our DFT code projects the states on free atoms' orbitals, made orthogonal by Löwdin's method, and our own script averages over energy, so counts and shares are approximate.", "A shell's centre is the mean energy of the middle 80% of its filled states, over all its element's atoms, and its marks are the means around their 10% and 90% points. Its count includes its share of the bonds, so a formally empty shell has one too.", "Energies are from the valence-band top, and states are counted down to −12 eV. A shell may have gaps between its marks, so its centre is a mean and needn't be a level. Weight in a distant band can pull a mark far out, and the centre too.", "The shares of the highest filled and the lowest empty state are means over any states that are degenerate with them. Those within 0.3 eV can differ, since a flatter band nearby can outweigh that state.", "The rest of the states lies in shells that aren't named, such as most elements' outer s, or in no orbital, as between the atoms.", "The remaining notes are on the crystal's structure and ground state.", "In a crystal of molecules, the gap in r²SCAN+rVV10 was typically 35 to 45% narrower than by G₀W₀ in our tests."], "caution": "Some of these results are doubtful; see the notes after them.", "structure": {"cell": {"a": 4.948, "b": 21.439, "c": 12.326, "beta": 91.82}, "sites": [["C", "4a", 0, 0.0262, 0], ["C", "4a", 0.0885, 0.2909, 0.3117], ["C", "4a", 0.1395, 0.3959, 0.2645], ["C", "4a", 0.1086, 0.1272, 0.3396], ["C", "4a", 0.1423, 0.1947, 0.3112], ["C", "4a", 0.3484, 0.3808, 0.1988], ["C", "4a", 0.4464, 0.319, 0.1867], ["C", "4a", 0.4398, 0.4069, 0.5198], ["C", "4a", 0.4702, 0.309, 0.5208], ["C", "4a", 0.5358, 0.0394, 0.7742], ["H", "4a", 0.1604, 0.4934, 0.231], ["H", "4a", 0.1929, 0.2598, 0.9534], ["H", "4a", 0.1378, 0.3013, 0.6278], ["H", "4a", 0.3303, 0.0369, 0.7399], ["H", "4a", 0.3593, 0.1396, 0.8769], ["H", "4a", 0.4441, 0.4168, 0.1526], ["H", "4a", 0.4227, 0.2156, 0.5338], ["H", "4a", 0.5267, 0.0253, 0.8589], ["O", "4a", 0.135, 0.1998, 0.6333], ["N", "4a", 0.0865, 0.1405, 0.9776], ["N", "4a", 0.2966, 0.276, 0.2471], ["N", "4a", 0.2657, 0.3277, 0.5837], ["N", "4a", 0.2447, 0.3909, 0.5835], ["N", "4a", 0.3324, 0.2133, 0.2461], ["N", "4a", 0.4863, 0.2603, 0.8543], ["N", "4a", 0.5139, 0.1491, 0.8232], ["N", "4a", 0.5428, 0.2496, 0.5056], ["F", "4a", 0.207, 0.0902, 0.2633], ["F", "4a", 0.2414, 0.1138, 0.4341], ["F", "4a", 0.2191, 0.0064, 0.0579], ["F", "4a", 0.3476, 0.3866, 0.8522], ["F", "4a", 0.2924, 0.4896, 0.0261], ["F", "4a", 0.5509, 0.4844, 0.3949]], "relaxed_in": "r²SCAN+rVV10", "starting_structure": "a measured one from the Crystallography Open Database"}, "values": {"filled_shells": {"C 2p": {"electrons_per_atom": 2.1, "centre_eV": -6.22, "lower_mark_eV": -10.3, "upper_mark_eV": -2.0}, "H 1s": {"electrons_per_atom": 0.6, "centre_eV": -6.65, "lower_mark_eV": -10.5, "upper_mark_eV": -4.1}, "O 2p": {"electrons_per_atom": 4.6, "centre_eV": -3.65, "lower_mark_eV": -7.1, "upper_mark_eV": -1.3}, "N 2p": {"electrons_per_atom": 3.5, "centre_eV": -5.16, "lower_mark_eV": -10.2, "upper_mark_eV": -1.2}, "F 2p": {"electrons_per_atom": 5.2, "centre_eV": -6.33, "lower_mark_eV": -10.0, "upper_mark_eV": -4.5}}, "shares_within_0.3_eV_of_the_valence_band_top_percent": {"N 2p": 84, "C 2p": 13, "F 2p": 1, "the rest": 2}, "shares_within_0.3_eV_of_the_conduction_band_bottom_percent": {"C 2p": 60, "N 2p": 17, "O 2p": 13, "H 1s": 4, "F 2p": 1, "the rest": 4}, "shares_of_the_highest_filled_state_percent": {"N 2p": 84, "C 2p": 14, "F 2p": 1, "the rest": 2}, "shares_of_the_lowest_empty_state_percent": {"C 2p": 61, "N 2p": 16, "O 2p": 14, "H 1s": 4, "F 2p": 1, "the rest": 4}}, "ground_state": {"method": "r²SCAN+rVV10", "program": "our DFT code", "energy_above_hull_meV_per_atom": 219, "magnetic_order": "none"}, "notes_on_the_results": {"notes": ["What a shell has below the lowest energy that is counted, as in the 2s bands of N, O and F, is left out, so its count can be short. That limit may run through a band here, so the marks and centres of C 2p, H 1s and N 2p may depend on it.", "The remaining notes are on the crystal's structure and ground state.", "The crystal's relaxation moved far from the starting structure.", "Its volume ends 6% smaller than in the measured structure from which it began. The calculation leaves out thermal and zero-point expansion."]}, "run_times": {"this_property": ["Our DFT code, r²SCAN+rVV10 single point with density of states (66 atoms, 75 k-points, 720-point k-mesh for the density of states): 15 min on 16 vCPUs (Intel Xeon)."]}}